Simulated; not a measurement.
{"formula": "C9H18ClNO2", "space_group": "P2_1", "property": "spin–orbit splittings at the band edges", "method": {"name": "r²SCAN with spin–orbit coupling", "program": "dft", "known_error": "In our tests on 11 semiconductors with no atom heavier than tellurium, r²SCAN's split-off energies were typically 5% under the measured ones (in Carrier and Wei, arXiv:cond-mat/0403409), while its gaps are usually too narrow, and its spin splittings have had only one test against measurement (Sakano et al., arXiv:1205.3005)."}, "notes": ["The bands, and so the gap, were made self-consistent with spin–orbit coupling, with no atom moved.", "Coordinates of k are in the reciprocal axes of the conventional cell.", "The remaining notes are on the crystal's structure and ground state.", "In a crystal of molecules, the gap in r²SCAN+rVV10 was typically 35 to 45% narrower than by G₀W₀ in our tests."], "structure": {"cell": {"a": 5.361, "b": 8.876, "c": 11.067, "beta": 102.89}, "sites": [["C", "2a", 0.036, 0, 0.0618], ["C", "2a", 0.0438, 0.9453, 0.9324], ["C", "2a", 0.1103, 0.0725, 0.8527], ["C", "2a", 0.1228, 0.0292, 0.7165], ["C", "2a", 0.1263, 0.8611, 0.6987], ["C", "2a", 0.3561, 0.1153, 0.6912], ["C", "2a", 0.3682, 0.1491, 0.905], ["C", "2a", 0.3774, 0.6446, 0.7006], ["C", "2a", 0.4219, 0.2331, 0.7936], ["H", "2a", 0.0265, 0.4119, 0.8829], ["H", "2a", 0.0383, 0.659, 0.1556], ["H", "2a", 0.0517, 0.5686, 0.3465], ["H", "2a", 0.0937, 0.5958, 0.9421], ["H", "2a", 0.1401, 0.3955, 0.1135], ["H", "2a", 0.1405, 0.254, 0.5551], ["H", "2a", 0.1865, 0.8552, 0.9392], ["H", "2a", 0.2241, 0.0369, 0.1126], ["H", "2a", 0.2598, 0.1013, 0.498], ["H", "2a", 0.2887, 0.3276, 0.77], ["H", "2a", 0.296, 0.5803, 0.7664], ["H", "2a", 0.2696, 0.6192, 0.6071], ["H", "2a", 0.3633, 0.2228, 0.9835], ["H", "2a", 0.4536, 0.2485, 0.5536], ["H", "2a", 0.3846, 0.777, 0.1952], ["H", "2a", 0.4207, 0.1208, 0.2902], ["H", "2a", 0.5155, 0.0377, 0.6947], ["H", "2a", 0.5149, 0.063, 0.9368], ["O", "2a", 0.0665, 0.2858, 0.3309], ["O", "2a", 0.362, 0.8033, 0.7246], ["N", "2a", 0.299, 0.1841, 0.5657], ["Cl", "2a", 0.195, 0.8761, 0.4148]], "relaxed_in": "r²SCAN+rVV10", "starting_structure": "a measured one from the Crystallography Open Database"}, "values": {"r²SCAN_gap_without_the_coupling_eV": 5.54, "r²SCAN_gap_with_the_coupling_eV": 5.53, "valence_top_at": "near k = (0.5, 0.25, −0.5)", "conduction_bottom_at": "near k = (0.25, 0, −0.5)", "valence_spin_splitting_meV": 9, "valence_spin_splitting_coefficient_α_eV_Å": "under 0.05", "conduction_spin_splitting_meV": 0}, "ground_state": {"method": "r²SCAN+rVV10", "program": "dft", "energy_above_hull_meV_per_atom": 107, "magnetic_order": "none"}, "notes_on_the_results": {"notes": ["Without the coupling, neither edge is a threefold level that lies clear of the other bands, so no split-off energy is given.", "Spins at the valence edge: the band's two branches lie 9.1 meV apart. The edge lies 0.177 Å⁻¹ from the zone-boundary point k = (0.5, 0, −0.5), where time reversal makes them meet, and 4.4 meV higher than the band there. Near that point they have no splitting that is linear in k, or one with a coefficient under 0.05 eV Å. The fit gives about 0.033, which is too small to be resolved here.", "Spins at the conduction edge: the band's two branches lie within 1 meV of each other. The edge is a valley away from the k-points at which time reversal makes them meet, so it has no linear coefficient.", "The remaining notes are on the crystal's structure and ground state.", "Its volume ends 5% smaller than in the measured structure from which it began. The calculation leaves out thermal and zero-point expansion."]}, "run_times": {"this_property": ["r²SCAN single point, 2 runs (62 atoms): 7 s (20 k-points) and 21 s (84 k-points) on 16 vCPUs.", "r²SCAN single point with band energies, 3 runs (62 atoms, 20 k-points): from 16 s (bands at 20 k-points) to 24 s (bands at 76 k-points) on 16 vCPUs (AMD EPYC), summing to 62 s.", "r²SCAN+SOC single point with band energies (62 atoms, 20 k-points, with a search for the band edges over many further k-points): 94 s on 16 vCPUs (AMD EPYC).", "Together these used 49 vCPU-minutes."]}}